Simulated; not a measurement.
{"formula": "Fe3NiRh2", "space_group": "Cmmm", "property": "Bader charges", "method": {"name": "r²SCAN, with Bader's analysis of the density", "program": "our DFT code", "known_error": "In our tests on over 100 crystals, our DFT code's and VASP's mean charges of an element differed by 0.01 e in the median, and by about 0.3 e at most, in perchlorates, where our DFT code's match a calculation with all the electrons."}, "notes": ["Sites are numbered by element in the order of the structure's list, and are given only where an element's atoms differ by 0.05 e or more.", "A Bader charge is not an oxidation state: in a salt it's usually smaller, and in an alloy it also counts how the atoms share the space.", "Our own script averages the atoms' charges, and gives any maximum of the density on a bond between two like atoms of a non-metal or metalloid to those atoms.", "Electrons between the atoms, as in an electride, count as an atom's unless the density has a maximum there.", "The remaining notes are on the crystal's structure and ground state.", "r²SCAN puts the magnetic metals Cr, Fe and Co too low in energy beside many of their compounds, so one that has been made can seem unstable, most of all where that element is among its competing phases.", "r²SCAN can give a metal moments that are too large, or that the real one lacks, and can choose the wrong order."], "caution": "The crystal's structure or ground state is in some doubt; see the notes after the results.", "structure": {"cell": {"a": 4.031, "b": 12.085, "c": 6.325}, "sites": [["Fe", "4k", 0, 0, 0.247], ["Fe", "8n", 0, 0.3303, 0.2434], ["Ni", "4i", 0, 0.1689, 0], ["Rh", "2b", 0.5, 0, 0], ["Rh", "2c", 0.5, 0, 0.5], ["Rh", "4j", 0, 0.1665, 0.5]], "relaxed_in": "r²SCAN", "starting_structure": "a calculated one from the Alexandria database"}, "values": {"mean_charges_e": {"Fe": 0.57, "Ni": -0.31, "Rh": -0.7}, "charges_of_unlike_sites_e": {"Rh1": -0.81, "Rh2": -0.64, "Rh3": -0.69}, "mean_basin_volumes_Å3": {"Fe": 10.6, "Ni": 12.6, "Rh": 16.3}}, "ground_state": {"method": "r²SCAN", "program": "our DFT code", "energy_above_hull_meV_per_atom": 79, "magnetic_order": "ferromagnetic"}, "notes_on_the_results": {"notes": ["The remaining notes are on the crystal's structure and ground state.", "The crystal's relaxation moved far from the starting structure.", "The ground state leaves out spin–orbit coupling, which is strong on Rh, and can change or remove the moments, and with them the order and any gap."]}, "run_times": {"this_property": ["Our DFT code, r²SCAN single point with Bader charges (12 atoms, 540 k-points, spin-polarised): 38 s on 16 vCPUs (AMD EPYC)."]}}